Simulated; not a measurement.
{"film": "amorphous In–Ga–Zn oxide (In:Ga:Zn = 2:1:1)", "defect": "one H in an oxygen vacancy", "method": "Plane-wave PAW DFT in VASP 6.6.1, with the potentials In_d, Ga_d_GW, Zn, O and H, at 450 eV, in a periodic amorphous cell of about 72 metal atoms, made self-consistent at the one k-point (¼, ¼, ¼). Each run begins with a rough one in PBEsol, which in a charged cell gives a BRMIX warning, as it starts from neutral atoms. Every run is a single point at a structure that r²SCAN relaxed in our DFT code, in a cell that a learned potential had quenched. A defect's structure is a minimum from a search about one site. It needn't be the lowest there, nor its charge the stable one. The cell has one defect for about 100 O, and a uniform background cancels any charge. Its O are matched to the perfect film's by the least movement, which also names any vacant site, and a distance from the defect is from the nearest of that site and its H. r²SCAN and LAK are meta-GGAs, and HSE06 is a screened hybrid. A shift is a core electron's binding energy, as XPS sees it, less its element's mean in the perfect cell. An initial-state shift has no hole, and is that of the depth of r²SCAN's 1s level, for the metals too. A shift with the hole comes from the cost in total energy of taking an electron from one atom's O 1s, In 3d, Ga 2p or Zn 2p shell and out of the cell, while the valence electrons relax, without spin, and the atoms and the other core electrons are held. That cost less the 1s level's depth is set against its mean over eight O, or two atoms of that metal, drawn at random from the perfect cell, and the difference is added to the initial-state shift. A defect's cell is aligned with the perfect one on the levels of the half of the atoms that lie furthest from the defect. The atoms described are any hydroxyl's O, the nearest metal to any H on metal and, where electrons are trapped, the nearby metal or pair of metals whose spheres gain most s electrons in r²SCAN. Beside an H, those must also match the metals that hold the electrons in our DFT code. If that leaves no O or no metal, the most changed one is added, which is that within 4 Å whose 1s level the defect moves most, up or down. In, Ga and Zn count as bonded to O within 2.65, 2.35 and 2.5 Å, and to H within 2.45, 2.2 and 2.25, and H to O within 1.3.", "film's_making": "The film is modelled by 8 cubic, periodic and stoichiometric cells of 171 atoms, with no surface and no hydrogen of their own. A learned potential cooled each from a melt, at 10 K/ps from 1,900 to 700 K, at no pressure. r²SCAN relaxed the cells to zero pressure, though a cube keeps a shear stress of about 1 GPa, and aged them: it put a vacancy (neutral, and +2) or a proton at each O, or a hydride beside each metal atom, relaxed, undid that and relaxed again, and kept any form that was over 0.04 eV lower with no O–O or metal–metal bond. A wider search can still find lower ones. A sputtered or ALD film isn't made so, and its structure may differ.", "known_errors": "An initial-state shift can have the wrong sign beside a defect: in our first 450 or so defects, r²SCAN's hole added 0.4 to 1.0 eV at a hydroxyl, and took 0.3 to 1.0 eV from a metal with trapped electrons, 0.2 ± 0.1 from a hydride's metal and 0.1 ± 0.2 from an O beside a vacancy. Beside a charged defect that was alone, with no free carriers, the shifts would be roughly 0.2 eV higher for each positive charge and lower for each negative one, which can be 100% of them, and that isn't added. The few drawn atoms leave the zero of the shifts with a hole unsure by about 0.04 eV, or 8% of a shift of 0.5 eV. In five defects' cells, a cutoff of 600 eV or four k-points moved r²SCAN's shifts by at most 0.01 eV, or 2% of their mean size. Between gases, such shifts were within about 5% of those of PySCF with all electrons, though each metal had only two or three gases. No larger cell was tried, and no second code has repeated a film.", "lab_check": "Against hydroxyls' measured O 1s shifts in eight crystalline hydroxides and oxyhydroxides, r²SCAN's were 14% (0.16 eV) off on average, mostly too small, which passes our bar of 25%. LAK's and HSE06's were 12% off. In amorphous InGaZnO₄, ZnGa₂O₄ and ZnAl₂O₄, seven separations of O 1s from a metal's line, less the same in that metal's own oxide, were 92% (0.23 eV) off in r²SCAN, which misses that bar, though the sources themselves scatter by 0.1 to 0.3 eV. The shifts of metal–metal bonds in GaSe and InSe had the right sign and were 33% too small, but are too few for a test. No shift at a vacancy or a hydride was checked.", "series": "XPS shifts: single H atoms in oxygen vacancies in amorphous In–Ga–Zn oxide (In:Ga:Zn = 2:1:1)", "cell": {"name": "cell 1, site 144", "atoms_with_no_defect": "In36 Ga18 Zn18 O99", "side_Å": 13.07, "film's_density_g/cm³": 6.1}, "charge": "+1", "hydrogen_is": "H on metal", "metals_about_the_vacant_site_in_the_perfect_film": "In3Zn", "atoms_within_4_Å_of_the_defect_or_described_below,_by_their_numbers_in_this_cell,_xyz_in_Å": "the vacant site: 0.22 -0.13 0.21; H 170: 0.00 0.00 0.00; Zn 55: 0.74 0.62 -1.45; In 17: -1.74 -0.83 -0.25; In 20: -0.75 1.61 1.64; In 3: 2.14 -1.75 1.03; O 101: -1.70 -0.14 2.16; O 137: -0.74 1.66 -2.28; O 133: 0.78 -0.81 -2.71; O 88: 1.17 2.36 1.44; O 120: 2.38 1.58 -1.26; O 123: 0.81 -2.01 2.65; O 113: -1.69 -2.69 0.44; O 127: -3.18 0.59 0.25; O 131: -2.05 -1.14 -2.26; O 87: 3.10 -1.44 -0.84; O 80: -1.47 3.03 0.33; O 155: 3.16 -0.19 1.94; Zn 57: 1.64 -2.51 -1.95; O 108: 1.32 -3.46 -0.05; Zn 54: -0.66 3.30 -1.32; Zn 68: -0.94 -1.46 3.42; In 25: 2.96 2.73 0.51", "atoms": [{"line": "O 1s of atom 101", "is": "the most changed O within 4 Å", "neighbours_(and_how_many_O_each_metal_has)": "Ga at 1.97 Å (5 O), Zn at 1.97 Å (4 O), In at 2.06 Å (4 O), In at 2.51 Å (4 O)", "from_the_defect_Å": 2.74, "in_the_perfect_film": "Ga at 1.92 Å (5 O), Zn at 1.95 Å (4 O), In at 2.10 Å (5 O), In at 2.56 Å (5 O)", "moved_from_there_Å": 0.11, "initial-state_shift_in_r²SCAN_eV": 0.33, "of_which_the_change_from_the_perfect_film_eV": 0.45, "shift_with_the_hole_eV": {"r²SCAN": 0.29, "LAK": 0.28, "HSE06": 0.29}}, {"line": "Zn 2p of atom 55", "is": "the nearest metal to an H on metal", "neighbours": "O at 1.91, 1.91 and 1.98 Å; H at 1.74 Å; nearest metal Zn at 3.03 Å", "from_the_defect_Å": 1.74, "in_the_perfect_film": "O at 1.92, 1.92, 1.97 and 2.00 Å; nearest metal Zn at 3.00 Å", "moved_from_there_Å": 0.1, "initial-state_shift_in_r²SCAN_eV": 0.69, "of_which_the_change_from_the_perfect_film_eV": 0.91, "shift_with_the_hole_eV": {"r²SCAN": 0.25, "LAK": 0.26, "HSE06": 0.26}}], "other_atoms_within_4_Å": {"columns": "the atom (and its neighbours), its distance from the defect in Å, its initial-state shift in r²SCAN, and the change in that from the perfect film, in eV", "rows": ["In 17 (4 O and 1 H, was 5 O) 1.94 0.44 0.47", "In 20 (4 O and 1 H, was 5 O) 2.41 0.55 0.45", "In 3 (5 O) 2.65 0.34 0.29", "O 137 (GaZn2) 2.91 -0.11 0.12", "O 133 (InGaZn2) 2.94 -0.15 0.11", "O 88 (In2Ga) 2.94 0.01 0.20", "O 120 (In3Zn) 3.12 0.05 0.11", "O 123 (In2Zn) 3.13 0.00 0.20", "O 113 (In3) 3.20 -0.28 0.15", "O 127 (In2Ga) 3.25 0.12 0.17", "O 131 (In2Ga) 3.26 -0.14 0.06", "O 87 (In2Zn2) 3.34 -0.02 0.14", "O 80 (InGaZn) 3.38 0.23 0.17", "O 155 (In2Ga) 3.42 0.04 0.16", "Zn 57 (5 O) 3.52 -0.19 0.02", "O 108 (In2GaZn) 3.52 0.33 0.09", "Zn 54 (3 O) 3.62 0.44 0.01", "Zn 68 (4 O) 3.66 -0.25 0.21", "In 25 (5 O) 3.98 -0.04 0.08"]}, "initial-state_shifts_in_r²SCAN_of_the_cell's_98_O": {"mean_change_from_the_perfect_film_of_the_13_within_4_Å_eV": 0.16, "greatest_eV": {"here": 1.02, "at_the_same_sites_in_the_perfect_film": 1.03}, "number_over_+0.8_eV": {"here": 1, "at_the_same_sites_in_the_perfect_film": 1}}, "rough_addition_to_the_shifts_beside_the_defect_if_it_were_alone,_with_no_background_or_free_carriers,_as_a_point_charge_in_the_film's_calculated_static_permittivity_eV": 0.18, "mean_seconds_for_one_hole_on_16_vCPUs,_with_the_last_two_starting_from_r²SCAN's_orbitals": {"the start in PBEsol": 243, "r²SCAN": 389, "LAK": 485, "HSE06": 2520}, "run_times": ["r²SCAN ground state, with core levels and field gradients, in VASP, 2 runs (171 atoms): 463 to 657 s each on 16 vCPUs (AMD EPYC).", "single points with a core hole in r²SCAN, then LAK, then HSE06, in VASP, 2 runs (171 atoms): 3,375 to 3,903 s each on 16 vCPUs (AMD EPYC, Intel Xeon).", "LAK ground state, with core levels and field gradients, in VASP (171 atoms): 931 s on 16 vCPUs (AMD EPYC).", "HSE06 ground state, with core levels and field gradients, in VASP (171 atoms): 2,807 s on 16 vCPUs (AMD EPYC)."]}